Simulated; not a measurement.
{"material": "amorphous Si₅₁K₂₈B₁₆Li₅ oxide", "nominal_atomic_percent": {"B": 6.6, "K": 11.55, "Li": 2.06, "O": 58.76, "Si": 21.03}, "how_its_cells_were_made": "The learned potential PET-MAD-S 1.6 cooled 6 melts of about 100 atoms (starting temperature 3800 to 4300 K) at 100 to 120 K/ps, with its pressure corrected to DFT's, to 45% of their starting temperature, and then to 300 K in a few ps. VASP, in r²SCAN+rVV10 without spin, then relaxed each glass's atoms and volume at 0 K. Springs kept the hot anions from pairing. So fast a quench leaves more disorder than a real glass has, and the composition may really crystallise or unmix.", "caution": "Some of these results are doubtful; see the notes after them.", "cell": "Number 3 of 6. One cell's values scatter about the glass's.", "atoms_in_the_cell": {"B": 7, "K": 11, "Li": 2, "O": 59, "Si": 21}, "structure": {"method": "A learned potential's quench, last relaxed in r²SCAN+rVV10 by our DFT code.", "cubic_cell_side_angstrom": 11.492, "positions_angstrom": {"B": [[8.16, 3.65, 2.18], [2.44, 7.32, 2.76], [6.81, 10.63, 1.02], [7.78, 4.69, 11.43], [7.34, 3.19, 4.36], [8.76, 8.16, 3.76], [6.53, 6.42, 2.26]], "K": [[2.42, 10.22, 0.41], [8.87, 1.47, 11.43], [9.23, 7.91, 0.52], [10.41, 4.69, 9.52], [4.96, 6.57, 5.01], [10.65, 11.05, 2.09], [0.43, 1.11, 9.49], [4.23, 4.98, 1.17], [8.37, 10.26, 9.08], [8.35, 11.2, 5.15], [4.68, 0.8, 8.05]], "Li": [[4.84, 8.36, 1.68], [6.34, 8.41, 11.24]], "O": [[7.71, 3.63, 0.91], [0.7, 4.67, 0.11], [6.78, 0.54, 1.31], [4.66, 3.84, 9.14], [7.57, 9.99, 0.19], [7.51, 2.8, 3.07], [9.7, 4.91, 6.9], [2.51, 4.44, 5.06], [11.27, 7.65, 5.74], [9.03, 7.96, 7.17], [7.51, 3.63, 7.61], [11.35, 8.09, 8.41], [7.46, 0.88, 7.4], [8.26, 3.87, 5.06], [5.65, 10.16, 1.8], [1.38, 7.82, 3.56], [5.54, 6.17, 8.16], [1.06, 3.99, 2.33], [11.08, 2.85, 5.93], [3.19, 0.82, 10.32], [6.38, 8.29, 6.94], [2.3, 6.95, 5.85], [4.97, 2.64, 11.41], [11.44, 2.0, 0.57], [10.56, 0.73, 4.3], [6.92, 8.11, 9.53], [2.05, 6.46, 1.71], [1.55, 9.56, 5.61], [10.88, 5.12, 4.5], [3.74, 2.01, 5.52], [6.16, 2.84, 4.98], [0.69, 5.05, 6.84], [6.59, 7.4, 1.46], [4.36, 8.4, 8.7], [3.55, 6.19, 9.89], [9.24, 4.36, 2.58], [6.73, 2.16, 9.56], [2.52, 2.78, 0.55], [4.0, 0.75, 1.38], [3.9, 2.98, 3.37], [9.25, 9.12, 3.05], [10.68, 9.98, 6.73], [0.82, 0.59, 6.34], [2.02, 8.37, 9.91], [6.3, 5.44, 3.01], [8.77, 5.5, 11.27], [1.41, 2.07, 4.26], [6.58, 4.65, 10.67], [4.25, 8.33, 11.38], [3.25, 5.13, 7.46], [10.98, 6.19, 2.09], [5.34, 0.69, 3.65], [11.42, 9.95, 10.43], [1.34, 10.26, 8.16], [8.96, 6.77, 3.61], [3.7, 7.62, 2.95], [7.84, 8.39, 4.85], [9.33, 2.14, 8.99], [7.46, 6.04, 6.23]], "Si": [[0.74, 9.19, 9.31], [5.81, 3.31, 10.19], [4.9, 2.09, 4.35], [0.97, 3.15, 0.87], [8.15, 4.59, 6.52], [4.27, 5.34, 8.7], [3.63, 1.71, 0.04], [7.89, 2.12, 8.3], [10.57, 8.36, 7.02], [0.81, 5.43, 1.57], [5.87, 7.77, 8.44], [0.75, 10.52, 6.67], [5.35, 0.27, 2.08], [3.56, 7.85, 10.04], [2.72, 2.93, 4.53], [1.27, 8.02, 5.15], [9.98, 5.61, 3.23], [2.17, 5.4, 6.33], [0.11, 1.52, 5.13], [10.94, 4.45, 5.96], [7.71, 7.64, 6.27]]}}, "density": {"method": "The volume that VASP's r²SCAN+rVV10 gave after the learned potential's quench.", "known_error": "It was 4% from the measured density (root mean square) in 45 oxide glasses and dense films.", "g_per_cm3": 2.25}, "thermal_conductivity": {"method": "Calculated by the harmonic theory of Allen and Feldman, in r²SCAN+rVV10 without spin, by our plane-wave PAW DFT code. That relaxed the cell's atoms again at its volume, to 0.003 eV/Å, and found its force constants by perturbation theory, at 500 eV and Γ. They were interpolated to 4×4×4 wavevectors, with the long-ranged forces of the Born charges. A mode's diffusivity sums its couplings to the others by the heat flux, and we gave that sum's delta function a Gaussian's standard deviation of 1.4 meV, which is four spacings of the lower half of the modes. The modes have Bose–Einstein statistics, and the structure is frozen at every temperature. Anharmonicity, the long free paths of sound waves, any electrons' heat and a film's interfaces are left out.", "known_error": "It usually reads low, and it failed its check on films. For about 55 bulk oxide glasses at room temperature, it gave a median 0.8 of the measured value, and 0.65 to 1.1 for eight in ten. About a quarter of those were measured as diffusivities, which we multiplied by our own heat capacities. For 19 oxide and nitride films the median was 0.8 too, but that range was 0.5 to 1.6, and it predicted the changes between one laboratory's films no better than assuming none. In–Zn and In–Ga–Zn oxides read 0.45 to 0.75, and no oxide of Hf or Zr could be checked. Other temperatures are nearly unchecked, and the cold values can be much lower still, as Si₃N₄'s was at 100 K.", "at_300_k_w_per_m_k": 0.558, "along_x_y_and_z_at_300_k_w_per_m_k": [0.63, 0.545, 0.5], "by_temperature_w_per_m_k": {"100 K": 0.324, "150 K": 0.414, "200 K": 0.476, "250 K": 0.523, "300 K": 0.558, "400 K": 0.609, "500 K": 0.641, "600 K": 0.662}}, "dielectric_response": {"method": "Perturbation theory in r²SCAN+rVV10 by our DFT code, on a shifted 2×2×2 mesh, with the ions' part from the harmonic modes at Γ. One soft mode can dominate that part in a cell.", "known_error": "These weren't themselves checked against measurements. In 356 oxide cells both constants were a median 2% above those of a method in VASP, whose static constant erred by about 25% against measured oxides. That one was 1.6 to 1.8 times too high for five of nine films with much La or Zr, and only 0.4 to 0.6 of the four highest measured constants, those of Nb₂O₅, SrTa₂O₆, LaLuO₃ and a bismuth borate.", "electronic_dielectric_constant": 2.21, "static_dielectric_constant": 5.91, "mean_born_charges_e": {"B": 1.93, "K": 1.17, "Li": 1.03, "O": -1.56, "Si": 3.02}}, "notes_on_the_results": {"caution": ["In this cell, as last relaxed in r²SCAN+rVV10 by our DFT code, boron has only two neighbours within 2 Å at 1 of 7 sites. The learned potential's fast quench often leaves such atoms, which a real glass needn't have. In r²SCAN+rVV10, cells with them typically have a harmonic mode at 1,800 to 2,100 cm⁻¹, which cells without them lack."]}, "run_times": ["r²SCAN+rVV10 relaxation, perturbation theory with a field and Allen–Feldman sums in our DFT code (100 atoms): 518 s on 16 vCPUs (AMD EPYC)."]}